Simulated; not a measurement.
{"formula": "CuMg14MnO16", "space_group": "Pmmm", "property": "magnetic moments under pressure", "method": {"name": "r²SCAN+U (U = 1.7 eV on Mn), from cells of slightly less and more volume with the shape and atoms relaxed, at 0 K", "program": "dft", "known_error": "In our tests of r²SCAN on three strongly magnetic metals, the net moment's fall with pressure was within 12% of the measured one in two of them, but three times too small in YFe₂, and in 29 crystals whose d ln m/d ln V was 1 or more, another meta-GGA found no magnetic order in half, and typically differed by a factor of two in the rest."}, "notes": ["The remaining notes are on the crystal's structure and ground state.", "r²SCAN binds monovalent Cu in oxides too weakly against divalent Cu and the metal, by about 0.1 eV for each Cu atom in our test against measurement. So it makes Cu₂O unstable against CuO and Cu, though the real one is stable.", "r²SCAN+U can choose the wrong magnetic order, or give one to a crystal that really has none."], "caution": "The crystal's structure or ground state is in some doubt; see the notes after the results.", "structure": {"cell": {"a": 4.207, "b": 8.424, "c": 8.485}, "sites": [["Cu", "1a", 0, 0, 0], ["Mg", "1c", 0, 0, 0.5], ["Mg", "1g", 0, 0.5, 0.5], ["Mg", "2o", 0.5, 0.2455, 0], ["Mg", "2p", 0.5, 0.249, 0.5], ["Mg", "2s", 0.5, 0, 0.2491], ["Mg", "2t", 0.5, 0.5, 0.253], ["Mg", "4u", 0, 0.2474, 0.2509], ["Mn", "1e", 0, 0.5, 0], ["O", "1b", 0.5, 0, 0], ["O", "1d", 0.5, 0, 0.5], ["O", "1f", 0.5, 0.5, 0], ["O", "1h", 0.5, 0.5, 0.5], ["O", "2m", 0, 0.2542, 0], ["O", "2n", 0, 0.2504, 0.5], ["O", "2q", 0, 0, 0.2575], ["O", "2r", 0, 0.5, 0.2558], ["O", "4v", 0.5, 0.2503, 0.2487]], "relaxed_in": "r²SCAN+U (U = 1.7 eV on Mn)", "starting_structure": "a calculated one from the Materials Project"}, "values": {"log_moment_slope_with_log_volume": 0.2, "hydrostatic_bulk_modulus_GPa": 168}, "ground_state": {"method": "r²SCAN+U", "program": "dft", "energy_above_hull_meV_per_atom": 32, "magnetic_order": "ferrimagnetic", "kind_of_order_is_decided_in_this_method": false}, "notes_on_the_results": {"notes": ["With 2% less and more volume (steps of 0.02 in ln V), and the shape and atoms relaxed, in the same magnetic order, the pressure changes by +3.50 and −3.22 GPa, which is a bulk modulus of 168 GPa. Each 1% of volume changes a by 0.32%, b by 0.32% and c by 0.35%.", "The integral of the spin density's size, which is 0.17 μB per atom, changes by −0.41% when squeezed and by +0.40% when stretched, so d ln m/d ln V is 0.20. The net moment doesn't change.", "The remaining notes are on the crystal's structure and ground state.", "The magnetic order is undecided, since the lowest states are too close to rank with confidence.", "The ground state's Fermi level lies about 1.1 eV below a gap of about 1.6 eV, with 1 hole between them for every 32 atoms.", "The crystal comes out as a metal with its U, which suits insulators: a U favours moments, and an order of charges or orbitals that would open a gap can be missed."]}, "run_times": {"this_property": ["r²SCAN+U relaxation in a fixed cell, 8 runs (32 atoms, 300 k-points, spin-polarised): from 55 s (4 steps) to 5.8 min (6 steps) on 16 vCPUs, summing to 22 min."]}}